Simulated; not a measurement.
{"subject": "A step of wet etching: the Ge–O bond of Ge(OH)₃–OGe(OH)₃, attacked in water by HF₂⁻ with NH₄⁺, with 3 further water molecules", "context": "The cluster is a free molecule that stands for one site of GeO₂, with no lattice to hold it. The etchant is met in buffered HF. Clusters and etchants are crossed systematically, so this needn't be a workable etch, and one step's rate isn't a film's etch rate.", "cluster_smiles": "[OH][Ge]([OH])([OH])[O:2][Ge:1]([OH])([OH])[OH]", "etchant_smiles": "[F-:3].F.[NH4+]", "numbered_atoms": "1 is the centre, 2 leaves it, and 3 or an atom like it attacks. Protons on N, O, S and halogens are free to move, so the names are of the starting forms.", "total_charge": 0, "method": {"search": "A learned potential (OrbMol-v2), with a correction for the solvent that we fitted to DFT, searched at random for the complexes, intermediates and saddles, with protons passing directly or by way of the other molecules. It kept only paths on which the named etchant breaks the named bond, though a water may bind the centre too, and which leave the cluster's other bonds whole. So an attack by another of the molecules, on another bond or on a capping group may be faster. Most of that search ran on a quicker network that we taught to copy the potential, which then refined the lowest. All structures are closed shells, so no path by way of radicals, or of the solid's own electrons and holes, was searched.", "structures_and_vibrations": "B3LYP-D4 in PySCF, in a C-PCM continuum of water with SMD's radii (but at least 2 Å for metals), then converged the lowest candidates, followed each saddle downhill to both its ends by relaxations in short steps, and gave the vibrations, by differences of its forces. Its basis is def2-SVP on H to F, and def2-TZVP on heavier atoms without the main groups' f functions, with diffuse functions on N, chalcogens and halogens. Every structure, vibration and energy here is from DFT or beyond. ", "energies": "Final energies are single points by PySCF, in the def2-TZVPD basis with density fitting, in SMD's continuum of water at 25 °C, with SMD18's radii for Br and I and at least 2 Å for each metal. Elements past Kr have def2's scalar-relativistic core potentials, and there is no other relativity, no spin–orbit coupling and no counterpoise correction. The second continuum is C-PCM, with 1.2 times the van der Waals radii (1.32 Å for H, and at least 2.4 Å for metals) and no surface tensions. The values in a vacuum are on the same structures. There most ions with two or more negative charges don't bind their last electrons, which only the basis holds in. CCSD(T) is a composite estimate of its basis limit in a vacuum, with ωB97M-V's solvation energy added: Hartree–Fock in quadruple zeta, MP2's correlation extrapolated from triple and quadruple zeta (both by PySCF), and Psi4's DLPNO-CCSD(T) less its local MP2 in triple zeta, with its normal cut-offs, but for a tight one on pairs and looser ones on triples. The bases are jun-cc-pV(n+d)Z for H, B to F and Al to Cl, cc-pwCVnZ for the d block, and aug-cc-pwCVnZ less its highest diffuse shell for the heavier p block, with core potentials from Cu on. The d block's outer cores and the heavier p block's d shells are correlated, and other cores are frozen. On 14 small reactions of ours, the local approximation was 0.014 eV (0.6% of their mean size) from canonical CCSD(T) on average, and at most 0.04 eV (3%), and bound every complex a little too weakly.", "charges_and_bond_orders": "Charges, Wiberg's bond orders (both in intrinsic atomic orbitals) and frontier levels are ωB97M-V's in SMD. Atoms are numbered by their lines in that point's own structure, and angles are in degrees.", "free_energies": "A free energy adds to each method's energy the zero-point and thermal terms of a rigid rotor and harmonic oscillator, with Grimme's free-rotor entropy for soft modes, at 1 mol/L. Each state is the lowest arrangement that was found for it, with no symmetry number or entropy of conformers, so values are for one bond. Changes of conformer and of hydrogen bonds, the moves of protons away from an intermediate's centre or within the reactants' and products' complexes, and a metal's uptake of water are all taken to be fast.", "barriers_and_rates": "The barrier is the largest rise in free energy along the path, from the separate reactants, their complex, or any intermediate that is reached before that rise's top. B3LYP-D4, with estimated thermal terms, judges which minima off the path are so reached. But where such a minimum seemed deep enough to raise the barrier, and its way in lay within about 30 kJ/mol of that top, ωB97M-V at 25 °C settles it for all methods. Every method's barrier is along the path that is lowest by ωB97M-V, which needn't be its own lowest. Rates are Eyring's, with no tunnelling or recrossing. The continuum is that of pure water at 25 °C at every temperature, which is a rough stand-in for a hot or concentrated bath, and its own entropy is counted in the energy. Bringing molecules together costs a gas's entropy here, so a barrier from the separate reactants probably grows too fast with temperature, by roughly 15 kJ/mol in 100 K, and these rates give no reliable activation energy."}, "known_errors": "These calculations missed their check against measurements, in every method. On 31 measured rates of molecules in water, ωB97M-V's barriers are 13 kJ/mol (17%) off on average, which is over a hundredfold in rate. It orders 49 of 53 clearly different pairs of molecules' rates rightly, but its differences are about as far off as the measured ones are large. Against 19 etch rates of Si, Ge and their compounds, each taken as one site's barrier, it's 27 kJ/mol (30%) off, and orders only 16 of 21 clear pairs rightly, so it doesn't predict selectivities. Its 22 activation energies are 30 kJ/mol (51%) too low on average. No molecule tested an oxidation, fluoride's attack on Si, or any bond of Si or Ge but Si–O, and nothing tested HfO₂, ZrO₂, a low-k film or any III–V compound but AlN. In our own tests, three new searches in place of the one, with an earlier and less thorough way of following them up, moved 102 barriers by 4 kJ/mol (6%) on average, 13 of them by over 10, and by at most 26. Converging and vibrating the structures again in a triple-zeta basis on every atom moved 21 smaller cases' barriers by 1.2 kJ/mol (1.4%) on average, and by at most 4. The forces leave out the grid's response. Adding it, on a finer grid, moved 34 structures' free energies by 0.3 kJ/mol on average (0.4% of a typical barrier), and by at most 3.", "separate_reactants": {"about": "The zero of every level is the cluster alone at 1 mol/L, and the etchant together with its waters at 1 mol/L, each in the continuum. That leaves out the coming together of HF₂⁻ and NH₄⁺ from a dilute bath, whose free energy is +11 kJ/mol by ωB97M-V at 1 mol/L, from three waters round each.", "cluster": {"centre": "Ge6", "centre's_charge": 1.8, "centre's_neighbours": [{"atoms": "Ge6–O5", "group": "O(Ge), which leaves", "length_ang": 1.78, "bond_order": 0.73, "charge": -0.94, "hydrogen_bonds_accepted": 0}, {"atoms": "Ge6–O7", "group": "OH", "length_ang": 1.769, "bond_order": 0.79, "charge": -0.87, "hydrogen_bonds_accepted": 0, "angle_from_the_leaving_atom": 110}, {"atoms": "Ge6–O8", "group": "OH", "length_ang": 1.774, "bond_order": 0.78, "charge": -0.88, "hydrogen_bonds_accepted": 0, "angle_from_the_leaving_atom": 110}, {"atoms": "Ge6–O9", "group": "OH", "length_ang": 1.768, "bond_order": 0.79, "charge": -0.87, "hydrogen_bonds_accepted": 0, "angle_from_the_leaving_atom": 111}], "highest_filled_eV": -11.494, "lowest_empty_eV": 0.254}, "etchant_with_its_waters": {"molecules": "HF₂⁻ + NH₄⁺ + 3 H₂O", "highest_filled_eV": -11.541}}, "mechanism": "associative: the centre takes a new group, and the bond breaks afterwards", "lowest_path_found": [{"point": "the reactants' complex", "molecules": "Ge₂H₆O₇ + HF₂⁻ + NH₄⁺ + 3 H₂O", "free_energy_at_25_C_kJ_per_mol": {"ωB97M-V": 2.9, "PBE0-D3(BJ)": -3.4, "r²SCAN-D4": -7.6, "LC-ωPBE-D3(BJ)": 5.3, "ωB97M-V in C-PCM": 6.6}, "energy_without_thermal_terms_by_ωB97M-V_kJ_per_mol": -70.1, "centre": "Ge6", "centre's_charge": 1.78, "centre's_neighbours": [{"atoms": "Ge6–O5", "group": "O(Ge), which leaves", "length_ang": 1.788, "bond_order": 0.7, "charge": -0.93, "hydrogen_bonds_accepted": 1}, {"atoms": "Ge6–O7", "group": "OH", "length_ang": 1.766, "bond_order": 0.79, "charge": -0.87, "hydrogen_bonds_accepted": 1, "angle_from_the_leaving_atom": 110}, {"atoms": "Ge6–O8", "group": "OH", "length_ang": 1.765, "bond_order": 0.81, "charge": -0.88, "hydrogen_bonds_accepted": 0, "angle_from_the_leaving_atom": 112}, {"atoms": "Ge6–O9", "group": "OH", "length_ang": 1.769, "bond_order": 0.79, "charge": -0.86, "hydrogen_bonds_accepted": 0, "angle_from_the_leaving_atom": 108}]}, {"point": "saddle 1", "what": "Between the two ends of its descents, Ge6–F10 forms.", "unstable_mode_per_cm": "117i", "that_mode_mostly_changes": ["Ge6–F10"], "free_energy_at_25_C_kJ_per_mol": {"ωB97M-V": 20.7, "PBE0-D3(BJ)": 22.0, "r²SCAN-D4": 14.9, "LC-ωPBE-D3(BJ)": 27.1, "ωB97M-V in C-PCM": 14.8}, "energy_without_thermal_terms_by_ωB97M-V_kJ_per_mol": -56.5, "centre": "Ge6", "centre's_charge": 1.76, "centre's_neighbours": [{"atoms": "Ge6–O5", "group": "O(Ge), which leaves", "length_ang": 1.766, "bond_order": 0.74, "charge": -0.94, "hydrogen_bonds_accepted": 0}, {"atoms": "Ge6–O7", "group": "OH", "length_ang": 1.805, "bond_order": 0.69, "charge": -0.85, "hydrogen_bonds_accepted": 1, "angle_from_the_leaving_atom": 102}, {"atoms": "Ge6–O8", "group": "OH", "length_ang": 1.787, "bond_order": 0.74, "charge": -0.84, "hydrogen_bonds_accepted": 1, "angle_from_the_leaving_atom": 113}, {"atoms": "Ge6–O9", "group": "OH", "length_ang": 1.777, "bond_order": 0.78, "charge": -0.87, "hydrogen_bonds_accepted": 0, "angle_from_the_leaving_atom": 117}, {"atoms": "Ge6–F10", "group": "F", "length_ang": 2.402, "bond_order": 0.16, "charge": -0.62, "hydrogen_bonds_accepted": 1, "angle_from_the_leaving_atom": 82}]}, {"point": "intermediate 1", "what": "an adduct", "molecules": "Ge₂H₆O₇F⁻ + HF + NH₄⁺ + 3 H₂O", "free_energy_at_25_C_kJ_per_mol": {"ωB97M-V": 3.0, "PBE0-D3(BJ)": 4.8, "r²SCAN-D4": -7.6, "LC-ωPBE-D3(BJ)": 10.9, "ωB97M-V in C-PCM": -4.1}, "energy_without_thermal_terms_by_ωB97M-V_kJ_per_mol": -79.6, "centre": "Ge6", "centre's_charge": 1.77, "centre's_neighbours": [{"atoms": "Ge6–O5", "group": "O(Ge), which leaves", "length_ang": 1.935, "bond_order": 0.48, "charge": -0.89, "hydrogen_bonds_accepted": 1}, {"atoms": "Ge6–O7", "group": "OH", "length_ang": 1.804, "bond_order": 0.7, "charge": -0.85, "hydrogen_bonds_accepted": 1, "angle_from_the_leaving_atom": 90}, {"atoms": "Ge6–O8", "group": "OH", "length_ang": 1.808, "bond_order": 0.69, "charge": -0.84, "hydrogen_bonds_accepted": 1, "angle_from_the_leaving_atom": 88}, {"atoms": "Ge6–O9", "group": "OH", "length_ang": 1.794, "bond_order": 0.74, "charge": -0.88, "hydrogen_bonds_accepted": 0, "angle_from_the_leaving_atom": 91}, {"atoms": "Ge6–F10", "group": "F", "length_ang": 1.856, "bond_order": 0.49, "charge": -0.65, "hydrogen_bonds_accepted": 0, "angle_from_the_leaving_atom": 179}]}, {"point": "saddle 2", "what": "Between the two ends of its descents, H28 moves from F11 to O5.", "unstable_mode_per_cm": "141i", "that_mode_mostly_changes": ["O5–H28", "F11–H28"], "free_energy_at_25_C_kJ_per_mol": {"ωB97M-V": 4.3, "PBE0-D3(BJ)": 4.1, "r²SCAN-D4": -8.9, "LC-ωPBE-D3(BJ)": 10.7, "ωB97M-V in C-PCM": 0.6}, "energy_without_thermal_terms_by_ωB97M-V_kJ_per_mol": -77.8, "note": "By ωB97M-V, with the thermal terms, it lies under a neighbouring minimum, and so is no barrier from that side.", "centre": "Ge6", "centre's_charge": 1.77, "centre's_neighbours": [{"atoms": "Ge6–O5", "group": "OH(Ge), which leaves", "length_ang": 1.95, "bond_order": 0.47, "charge": -0.86, "hydrogen_bonds_accepted": 0}, {"atoms": "Ge6–O7", "group": "OH", "length_ang": 1.817, "bond_order": 0.67, "charge": -0.82, "hydrogen_bonds_accepted": 2, "angle_from_the_leaving_atom": 88}, {"atoms": "Ge6–O8", "group": "OH", "length_ang": 1.802, "bond_order": 0.72, "charge": -0.84, "hydrogen_bonds_accepted": 1, "angle_from_the_leaving_atom": 89}, {"atoms": "Ge6–O9", "group": "OH", "length_ang": 1.79, "bond_order": 0.75, "charge": -0.88, "hydrogen_bonds_accepted": 0, "angle_from_the_leaving_atom": 92}, {"atoms": "Ge6–F10", "group": "F", "length_ang": 1.848, "bond_order": 0.5, "charge": -0.64, "hydrogen_bonds_accepted": 0, "angle_from_the_leaving_atom": 178}], "other_changing_bonds": [{"atoms": "O5–H28", "length_ang": 1.216, "bond_order": 0.41}, {"atoms": "F11–H28", "length_ang": 1.133, "bond_order": 0.42}]}, {"point": "intermediate 2", "what": "an adduct", "molecules": "Ge₂H₇O₇F + F⁻ + NH₄⁺ + 3 H₂O", "free_energy_at_25_C_kJ_per_mol": {"ωB97M-V": 5.6, "PBE0-D3(BJ)": 6.9, "r²SCAN-D4": -5.0, "LC-ωPBE-D3(BJ)": 13.1, "ωB97M-V in C-PCM": 0.6}, "energy_without_thermal_terms_by_ωB97M-V_kJ_per_mol": -83.7, "centre": "Ge6", "centre's_charge": 1.78, "centre's_neighbours": [{"atoms": "Ge6–O5", "group": "OH(Ge), which leaves", "length_ang": 2.013, "bond_order": 0.39, "charge": -0.81, "hydrogen_bonds_accepted": 0}, {"atoms": "Ge6–O7", "group": "OH", "length_ang": 1.801, "bond_order": 0.71, "charge": -0.85, "hydrogen_bonds_accepted": 1, "angle_from_the_leaving_atom": 86}, {"atoms": "Ge6–O8", "group": "OH", "length_ang": 1.799, "bond_order": 0.7, "charge": -0.84, "hydrogen_bonds_accepted": 1, "angle_from_the_leaving_atom": 87}, {"atoms": "Ge6–O9", "group": "OH", "length_ang": 1.782, "bond_order": 0.78, "charge": -0.88, "hydrogen_bonds_accepted": 0, "angle_from_the_leaving_atom": 89}, {"atoms": "Ge6–F10", "group": "F", "length_ang": 1.832, "bond_order": 0.52, "charge": -0.63, "hydrogen_bonds_accepted": 0, "angle_from_the_leaving_atom": 179}]}, {"point": "saddle 3", "what": "Between the two ends of its descents, Ge6–O5 breaks.", "unstable_mode_per_cm": "80i", "that_mode_mostly_changes": ["O5–Ge6"], "free_energy_at_25_C_kJ_per_mol": {"ωB97M-V": 15.2, "PBE0-D3(BJ)": 15.1, "r²SCAN-D4": 6.7, "LC-ωPBE-D3(BJ)": 22.2, "ωB97M-V in C-PCM": 13.1}, "energy_without_thermal_terms_by_ωB97M-V_kJ_per_mol": -66.7, "centre": "Ge6", "centre's_charge": 1.83, "centre's_neighbours": [{"atoms": "Ge6–O5", "group": "OH(Ge), which leaves", "length_ang": 2.702, "bond_order": 0.09, "charge": -0.85, "hydrogen_bonds_accepted": 0}, {"atoms": "Ge6–O7", "group": "OH", "length_ang": 1.767, "bond_order": 0.79, "charge": -0.86, "hydrogen_bonds_accepted": 0, "angle_from_the_leaving_atom": 72}, {"atoms": "Ge6–O8", "group": "OH", "length_ang": 1.78, "bond_order": 0.74, "charge": -0.83, "hydrogen_bonds_accepted": 1, "angle_from_the_leaving_atom": 84}, {"atoms": "Ge6–O9", "group": "OH", "length_ang": 1.752, "bond_order": 0.83, "charge": -0.88, "hydrogen_bonds_accepted": 0, "angle_from_the_leaving_atom": 83}, {"atoms": "Ge6–F10", "group": "F", "length_ang": 1.771, "bond_order": 0.6, "charge": -0.59, "hydrogen_bonds_accepted": 0, "angle_from_the_leaving_atom": 171}], "other_imaginary_modes_counted_as_real_per_cm": ["22i"]}, {"point": "the products' complex", "molecules": "GeH₄O₄ + GeH₃O₃F + F⁻ + NH₄⁺ + 3 H₂O", "free_energy_at_25_C_kJ_per_mol": {"ωB97M-V": 14.7, "PBE0-D3(BJ)": 7.7, "r²SCAN-D4": 3.9, "LC-ωPBE-D3(BJ)": 18.5, "ωB97M-V in C-PCM": 16.9}, "energy_without_thermal_terms_by_ωB97M-V_kJ_per_mol": -67.5, "centre": "Ge6", "centre's_charge": 1.84, "centre's_neighbours": [{"atoms": "Ge6–O5", "group": "OH(Ge), which leaves", "length_ang": 3.431, "bond_order": 0, "charge": -0.86, "hydrogen_bonds_accepted": 1}, {"atoms": "Ge6–O7", "group": "OH", "length_ang": 1.757, "bond_order": 0.82, "charge": -0.88, "hydrogen_bonds_accepted": 0}, {"atoms": "Ge6–O8", "group": "OH", "length_ang": 1.769, "bond_order": 0.77, "charge": -0.85, "hydrogen_bonds_accepted": 1}, {"atoms": "Ge6–O9", "group": "OH", "length_ang": 1.759, "bond_order": 0.81, "charge": -0.88, "hydrogen_bonds_accepted": 1}, {"atoms": "Ge6–F10", "group": "F", "length_ang": 1.759, "bond_order": 0.63, "charge": -0.57, "hydrogen_bonds_accepted": 0}], "imaginary_modes_counted_as_real_per_cm": ["54i"]}], "barrier": {"at_25_C_kJ_per_mol": {"ωB97M-V": 20.7, "PBE0-D3(BJ)": 25.4, "r²SCAN-D4": 22.6, "LC-ωPBE-D3(BJ)": 27.1, "ωB97M-V in C-PCM": 21.0}, "range_over_the_methods_kJ_per_mol": 6.4, "that_range_as_percent_of_ωB97M-V's_barrier": 31, "by_ωB97M-V_it_runs": "from the separate reactants to saddle 1", "its_parts_by_ωB97M-V_kJ_per_mol": {"energy_in_a_vacuum": -103.0, "the_continuum": 46.6, "zero_point_energy": 14.2, "thermal_enthalpy": -5.3, "minus_T_times_entropy": 68.3}, "the_same_rise_by_the_structures'_B3LYP-D4_kJ_per_mol": 11.2}, "rates": [{"celsius": 25, "barrier_by_ωB97M-V_kJ_per_mol": 20.7, "log10_of_the_rate_per_second_with_1_mol_per_L_of_etchant_with_its_parts_together": {"ωB97M-V": 9.2, "PBE0-D3(BJ)": 8.3, "r²SCAN-D4": 8.8, "LC-ωPBE-D3(BJ)": 8.0, "ωB97M-V in C-PCM": 9.1}}, {"celsius": 80, "barrier_by_ωB97M-V_kJ_per_mol": 33.4, "log10_of_the_rate_per_second_with_1_mol_per_L_of_etchant_with_its_parts_together": {"ωB97M-V": 7.9, "PBE0-D3(BJ)": 7.7, "r²SCAN-D4": 8.8, "LC-ωPBE-D3(BJ)": 7.0, "ωB97M-V in C-PCM": 8.5}}], "ways_into_side_wells": [{"from": "intermediate 1", "to": "an adduct", "point": "saddle 4", "what": "Between the two ends of its descents, H28 moves from O14 to O7 and H29 moves from O15 to O14.", "unstable_mode_per_cm": "553i", "that_mode_mostly_changes": ["O15–H29", "O14–H29"], "free_energy_at_25_C_kJ_per_mol": {"ωB97M-V": 35.1, "PBE0-D3(BJ)": 30.3, "r²SCAN-D4": 11.9, "LC-ωPBE-D3(BJ)": 37.8, "ωB97M-V in C-PCM": 41.3}, "energy_without_thermal_terms_by_ωB97M-V_kJ_per_mol": -52.0, "centre": "Ge6", "centre's_charge": 1.75, "centre's_neighbours": [{"atoms": "Ge6–O5", "group": "O(Ge), which leaves", "length_ang": 1.809, "bond_order": 0.67, "charge": -0.94, "hydrogen_bonds_accepted": 0}, {"atoms": "Ge6–O7", "group": "OH", "length_ang": 1.872, "bond_order": 0.58, "charge": -0.85, "hydrogen_bonds_accepted": 1, "angle_from_the_leaving_atom": 96}, {"atoms": "Ge6–O8", "group": "OH", "length_ang": 1.797, "bond_order": 0.74, "charge": -0.88, "hydrogen_bonds_accepted": 0, "angle_from_the_leaving_atom": 115}, {"atoms": "Ge6–O9", "group": "OH", "length_ang": 1.817, "bond_order": 0.69, "charge": -0.85, "hydrogen_bonds_accepted": 1, "angle_from_the_leaving_atom": 121}, {"atoms": "Ge6–F10", "group": "F", "length_ang": 1.905, "bond_order": 0.44, "charge": -0.63, "hydrogen_bonds_accepted": 1, "angle_from_the_leaving_atom": 88}], "other_changing_bonds": [{"atoms": "O7–H28", "length_ang": 1.452, "bond_order": 0.23}, {"atoms": "O14–H28", "length_ang": 1.056, "bond_order": 0.6}, {"atoms": "O14–H29", "length_ang": 1.161, "bond_order": 0.47}, {"atoms": "O15–H29", "length_ang": 1.267, "bond_order": 0.37}]}, {"from": "the reactants' complex", "to": "an adduct", "point": "saddle 5", "what": "Between the two ends of its descents, Ge6–F11 forms and H32 moves from F10 to O9.", "unstable_mode_per_cm": "134i", "that_mode_mostly_changes": ["Ge6–F11"], "free_energy_at_25_C_kJ_per_mol": {"ωB97M-V": 31.6, "PBE0-D3(BJ)": 30.9, "r²SCAN-D4": 21.0, "LC-ωPBE-D3(BJ)": 35.6, "ωB97M-V in C-PCM": 29.2}, "energy_without_thermal_terms_by_ωB97M-V_kJ_per_mol": -37.4, "centre": "Ge6", "centre's_charge": 1.76, "centre's_neighbours": [{"atoms": "Ge6–O5", "group": "O(Ge), which leaves", "length_ang": 1.775, "bond_order": 0.74, "charge": -0.94, "hydrogen_bonds_accepted": 0}, {"atoms": "Ge6–O7", "group": "OH", "length_ang": 1.785, "bond_order": 0.75, "charge": -0.84, "hydrogen_bonds_accepted": 1, "angle_from_the_leaving_atom": 117}, {"atoms": "Ge6–O8", "group": "OH", "length_ang": 1.76, "bond_order": 0.83, "charge": -0.87, "hydrogen_bonds_accepted": 0, "angle_from_the_leaving_atom": 113}, {"atoms": "Ge6–O9", "group": "OH", "length_ang": 1.818, "bond_order": 0.66, "charge": -0.8, "hydrogen_bonds_accepted": 1, "angle_from_the_leaving_atom": 102}, {"atoms": "Ge6–F11", "group": "F", "length_ang": 2.487, "bond_order": 0.14, "charge": -0.67, "hydrogen_bonds_accepted": 2, "angle_from_the_leaving_atom": 83}], "other_changing_bonds": [{"atoms": "O9–H32", "length_ang": 1.337, "bond_order": 0.31}, {"atoms": "F10–H32", "length_ang": 1.051, "bond_order": 0.51}]}], "net_reaction": {"about": "That bond's reaction with the neutral reagent, between separate molecules in the continuum with no explicit water, each at 1 mol/L but for water, which is pure. Against eight measured equilibria, ωB97M-V's net reactions are 28 kJ/mol (109%) too favourable for the four in which HF replaces a borate's OH, and 6 (47%) off on average for the rest. Against the NBS tables (Wagman et al., J. Phys. Chem. Ref. Data 11, Suppl. 2, 1982), ωB97M-V in SMD hydrates a lone HF 14 kJ/mol (43%) too weakly, and a water 4 kJ/mol (16%) too strongly, which by itself makes the side with HF too high.", "smiles": "F + [OH][Ge]([OH])([OH])[O][Ge]([OH])([OH])[OH] >> [OH][Ge]([OH])([OH])[F] + [OH][Ge]([OH])([OH])[OH]", "free_energy_at_25_C_kJ_per_mol": {"ωB97M-V": -29.3, "PBE0-D3(BJ)": -27.7, "r²SCAN-D4": -31.4, "LC-ωPBE-D3(BJ)": -28.6, "CCSD(T)": -25.0, "ωB97M-V in C-PCM": -22.6}, "energy_without_thermal_terms_by_ωB97M-V_kJ_per_mol": -16.0}, "other_saddles_or_held_points": {"about": "These are the structures' own B3LYP-D4 energies, with no thermal terms, above the reactants' complex. None is on the paths above.", "list": [{"between": ["the products' complex", "intermediate 1"], "is_a_saddle": true, "energy_kJ_per_mol": 31.4, "changing_bonds_ang": ["O–Ge 2.35", "O–H 1.03", "F–H 1.46"]}]}, "starts_in_the_search": 10796, "series": ["Ge–OGe(OH)₃, with OH or F on the centre, in which what changes is the number of F groups on the centre", "Ge(OH)₃ bound to a bridge or a halogen, in which what changes is the group that leaves", "M(OH)₃–OM(OH)₃, in which what changes is the element M", "Ge(OH)₃–OGe(OH)₃ with each etchant"], "structures_ang": {"the separate cluster": ["O -1.713 0.677 0.645", "Ge -0.489 -0.357 1.429", "O 0.066 0.239 2.997", "O -1.063 -1.975 1.843", "O 0.837 -0.387 0.258", "Ge 0.955 0.186 -1.424", "O 2.352 1.255 -1.607", "O -0.570 0.955 -1.904", "O 1.410 -1.136 -2.508", "H -2.595 0.633 1.051", "H 0.411 1.146 2.950", "H -1.401 -2.460 1.071", "H 2.268 2.072 -1.087", "H -1.192 0.974 -1.143", "H 0.725 -1.821 -2.571"], "the reactants' complex": ["O -0.517 1.400 -3.026", "Ge 0.074 1.559 -1.372", "O 1.119 2.976 -1.207", "O -1.407 1.708 -0.404", "O 0.958 0.066 -0.971", "Ge 1.964 -0.479 0.402", "O 0.979 -1.422 1.525", "O 2.862 0.850 1.138", "O 3.100 -1.692 -0.203", "F -0.661 2.602 2.069", "F 1.488 3.116 1.478", "N -1.016 -2.782 -0.074", "O -1.020 -0.073 2.647", "O -2.696 -0.566 0.445", "O 0.226 -2.126 -2.562", "H 0.173 1.115 -3.648", "H 1.340 3.137 -0.258", "H -1.220 2.081 0.491", "H 0.269 -0.877 1.981", "H 2.330 1.671 1.289", "H 3.730 -1.334 -0.849", "H -1.722 -0.279 1.991", "H -1.362 -3.728 0.112", "H -0.247 -2.536 0.578", "H -0.652 -2.706 -1.048", "H -1.773 -2.078 0.060", "H -0.864 0.888 2.535", "H 0.530 -1.305 -2.116", "H -2.330 0.245 0.019", "H -3.660 -0.478 0.417", "H -0.388 -1.822 -3.248", "H 0.393 2.867 1.810"], "saddle 1": ["O 0.486 -0.333 3.443", "Ge -0.250 -0.737 1.880", "O -1.916 -1.272 2.110", "O 0.670 -2.084 1.192", "O -0.319 0.639 0.765", "Ge 0.756 1.968 0.325", "O 2.352 1.363 0.912", "O 1.038 2.067 -1.437", "O 0.600 3.476 1.252", "F -1.300 2.891 -0.507", "F -3.170 1.602 -0.855", "N -0.642 -2.260 -1.425", "O 1.424 -0.581 -2.358", "O -3.007 -1.026 -0.388", "O 2.880 -1.122 -0.015", "H 0.079 0.448 3.855", "H -2.408 -1.224 1.249", "H 1.535 -1.793 0.794", "H 3.056 2.028 0.850", "H 0.247 2.461 -1.846", "H -0.226 3.917 0.986", "H -2.293 2.193 -0.684", "H -1.545 -1.792 -1.195", "H 1.249 0.362 -2.148", "H 0.026 -1.589 -1.877", "H -0.210 -2.565 -0.537", "H 2.046 -0.855 -1.649", "H -0.809 -3.063 -2.038", "H -3.874 -1.409 -0.590", "H -3.088 -0.060 -0.577", "H 3.772 -1.451 0.171", "H 2.839 -0.198 0.342"], "intermediate 1": ["O -1.162 1.249 1.310", "Ge 0.557 0.859 1.558", "O 0.684 -0.281 2.897", "O 1.497 2.272 2.058", "O 1.209 0.173 0.044", "Ge 2.231 0.956 -1.400", "O 2.466 2.462 -0.435", "O 0.763 0.806 -2.445", "O 3.420 -0.385 -1.331", "F 3.184 1.689 -2.814", "F 0.400 -2.012 -0.447", "N -2.324 -1.275 -0.944", "O -1.621 1.439 -1.358", "O -0.500 -2.617 2.084", "O -2.780 -0.985 1.850", "H -1.357 1.406 0.347", "H 0.255 -1.150 2.692", "H 1.976 2.592 1.256", "H 2.987 3.114 -0.930", "H 0.953 1.138 -3.338", "H 3.209 -0.979 -0.593", "H -0.749 1.302 -1.812", "H -2.971 -1.787 -1.549", "H -2.664 -1.266 0.045", "H -1.389 -1.716 -0.956", "H -2.224 -0.288 -1.260", "H -2.041 2.201 -1.784", "H 0.770 -1.033 -0.235", "H -0.260 -3.473 2.471", "H -0.150 -2.621 1.168", "H -2.091 -1.646 2.073", "H -2.275 -0.144 1.778"], "saddle 2": ["O -2.149 0.734 0.697", "Ge -0.600 1.229 1.406", "O -0.527 0.575 3.040", "O -0.450 2.988 1.505", "O 0.777 0.604 0.435", "Ge 1.696 1.341 -1.118", "O 0.434 0.561 -2.167", "O 1.444 2.986 -0.429", "O 3.177 0.401 -0.764", "F 2.514 2.065 -2.609", "F 1.706 -1.466 1.041", "N -0.049 -2.114 -1.208", "O -2.156 1.420 -1.885", "O -0.280 -2.139 2.735", "O -2.158 -2.054 0.645", "H -2.221 1.000 -0.264", "H -0.493 -0.416 3.040", "H 0.232 3.257 0.842", "H 0.673 0.670 -3.102", "H 1.729 3.670 -1.056", "H 3.042 -0.259 -0.063", "H -2.723 0.853 -2.430", "H -0.902 -2.126 -0.593", "H 0.772 -2.272 -0.607", "H -0.111 -2.847 -1.921", "H 0.055 -1.181 -1.657", "H -1.234 1.113 -2.061", "H 1.229 -0.469 0.788", "H -0.086 -2.752 3.460", "H 0.542 -2.070 2.199", "H -1.604 -2.225 1.437", "H -2.281 -1.077 0.663"], "intermediate 2": ["O -1.484 1.324 1.256", "Ge 0.250 1.089 1.509", "O 0.501 0.094 2.939", "O 1.116 2.617 1.660", "O 0.948 0.265 0.057", "Ge 2.203 0.902 -1.383", "O 3.088 1.739 -0.056", "O 0.795 1.764 -2.097", "O 2.524 -0.794 -1.824", "F 3.363 1.506 -2.665", "F 0.621 -2.118 -0.296", "N -1.957 -1.483 -1.022", "O -1.785 1.341 -1.429", "O -0.251 -2.414 2.187", "O -2.745 -1.206 1.728", "H -1.683 1.419 0.284", "H 0.233 -0.849 2.768", "H 1.953 2.540 1.142", "H 3.808 2.281 -0.417", "H 1.049 2.244 -2.901", "H 1.944 -1.430 -1.351", "H -0.868 1.551 -1.742", "H -2.467 -2.070 -1.688", "H -2.418 -1.501 -0.087", "H -0.980 -1.826 -0.900", "H -1.939 -0.495 -1.347", "H -2.383 1.933 -1.907", "H 0.758 -0.757 -0.024", "H 0.049 -3.212 2.647", "H 0.128 -2.453 1.272", "H -1.955 -1.717 2.010", "H -2.416 -0.284 1.679"], "saddle 3": ["O 0.917 2.611 2.192", "Ge 0.201 1.062 1.712", "O -1.461 1.256 1.114", "O 0.167 0.078 3.181", "O 1.273 0.336 0.499", "Ge 2.369 0.900 -1.905", "O 3.600 1.145 -0.662", "O 1.088 2.133 -1.988", "O 1.779 -0.701 -2.303", "F 3.323 1.246 -3.357", "F 0.802 -2.055 -0.265", "N -1.683 -1.473 -1.179", "O -1.488 1.344 -1.588", "O -0.306 -2.433 2.128", "O -2.777 -1.236 1.488", "H 0.496 3.366 1.750", "H -1.502 1.345 0.123", "H 0.025 -0.872 2.938", "H 3.170 0.946 0.194", "H 1.266 2.889 -1.402", "H 1.430 -1.238 -1.540", "H -0.579 1.658 -1.813", "H -2.066 -2.084 -1.906", "H -2.274 -1.507 -0.324", "H -0.717 -1.776 -0.911", "H -1.650 -0.489 -1.510", "H -2.103 1.933 -2.050", "H 1.067 -0.627 0.317", "H -0.071 -3.274 2.545", "H 0.154 -2.416 1.251", "H -2.009 -1.750 1.818", "H -2.436 -0.316 1.453"], "the products' complex": ["O -0.190 2.937 3.033", "Ge -0.222 1.312 2.324", "O -1.084 1.456 0.777", "O -1.171 0.244 3.368", "O 1.453 0.745 2.146", "Ge 2.034 0.841 -1.234", "O 2.947 1.603 0.059", "O 0.520 1.731 -1.455", "O 1.820 -0.901 -1.108", "F 3.000 1.073 -2.686", "F 1.566 -1.658 1.281", "N -0.791 -1.587 -2.092", "O -1.006 0.896 -3.542", "O -0.791 -2.210 2.191", "O -2.307 -1.017 0.193", "H 0.266 2.959 3.890", "H -0.498 1.618 -0.004", "H -1.098 -0.694 3.055", "H 2.482 1.415 0.918", "H -0.027 1.428 -2.229", "H 1.729 -1.218 -0.142", "H -0.592 1.016 -4.412", "H -1.407 -1.442 -1.252", "H 0.201 -1.493 -1.791", "H -0.957 -2.507 -2.508", "H -0.983 -0.837 -2.780", "H -1.866 1.342 -3.606", "H 1.503 -0.224 1.865", "H -0.823 -3.071 2.632", "H 0.141 -2.094 1.848", "H -1.875 -1.554 0.895", "H -1.974 -0.109 0.369"], "saddle 4": ["O -1.332 -1.503 0.676", "Ge -0.778 -1.076 -0.942", "O -2.182 -0.715 -1.978", "O 0.134 -2.487 -1.561", "O 0.187 0.381 -1.038", "Ge 0.822 1.592 0.146", "O 1.939 0.410 1.073", "O 2.277 2.495 -0.398", "O -0.131 2.019 1.633", "F -0.254 2.894 -0.734", "F 0.740 -1.740 2.113", "N -2.843 1.947 -1.001", "O -2.644 0.844 1.601", "O 3.477 -1.095 -0.194", "O 2.065 -2.987 0.347", "H -0.543 -1.618 1.306", "H -2.827 -1.440 -2.019", "H 0.527 -2.328 -2.436", "H -2.341 -0.056 1.351", "H 2.008 3.255 -0.936", "H 0.285 1.605 2.407", "H 1.441 -0.319 1.524", "H -1.922 2.429 -1.037", "H -2.976 1.607 -0.021", "H -2.811 1.114 -1.613", "H -3.599 2.577 -1.283", "H -1.793 1.330 1.703", "H 2.902 -0.369 0.313", "H 2.870 -2.057 0.043", "H 4.343 -1.146 0.241", "H 1.416 -2.989 -0.398", "H 1.543 -2.573 1.114"], "saddle 5": ["O 0.561 -0.445 -3.501", "Ge 0.773 -0.959 -1.812", "O 2.412 -0.597 -1.232", "O 0.492 -2.682 -1.562", "O -0.456 0.000 -0.968", "Ge -1.171 -0.119 0.653", "O -0.320 -1.140 1.845", "O -2.927 0.004 0.655", "O -0.727 1.482 1.390", "F 1.569 2.108 1.591", "F -1.527 -2.492 -0.003", "N 2.478 -0.659 1.632", "O -3.965 -2.136 -0.713", "O 2.675 2.058 -0.944", "O -2.009 3.542 0.275", "H 1.301 -0.720 -4.068", "H 2.577 0.389 -1.211", "H -0.316 -2.761 -0.968", "H -0.517 -2.060 1.578", "H -3.385 -0.730 0.171", "H -1.223 2.246 0.979", "H -3.051 -2.466 -0.494", "H 2.327 2.165 -0.033", "H 3.168 -1.201 2.160", "H 1.508 -0.966 1.854", "H 2.548 0.342 1.863", "H -4.570 -2.678 -0.185", "H -2.941 3.578 0.543", "H 2.616 -0.769 0.606", "H 3.576 2.415 -0.916", "H -2.037 3.422 -0.689", "H 0.559 1.831 1.503"]}, "run_times": ["search by a learned potential (OrbMol-v2) plus a model of solvation (32 atoms): 806 s on 32 vCPUs (Intel Xeon).", "convergence of saddles, with the descents to their ends, by B3LYP-D4 in C-PCM water, in PySCF, 6 runs (32 atoms): 396 to 1,805 s each on 16 vCPUs (AMD EPYC, Intel Xeon).", "relaxation of the lowest candidates by B3LYP-D4 in C-PCM water, in PySCF, 6 runs (32 atoms): 86 to 1,036 s each on 16 vCPUs (AMD EPYC, Intel Xeon).", "vibrations by B3LYP-D4 in C-PCM water, in PySCF, 10 runs (32 atoms): 1,093 to 1,998 s each on 32 vCPUs (AMD EPYC, Intel Xeon).", "def2-TZVPD single points in PySCF, in four functionals in SMD water, and in ωB97M-V also in C-PCM and a vacuum, 11 runs (32 atoms): 958 to 1,960 s each on 8 vCPUs (AMD EPYC, Intel Xeon).", "search by a learned potential (OrbMol-v2) plus a model of solvation, 3 runs (15 to 17 atoms): 130 to 483 s each on 16 vCPUs (AMD EPYC).", "relaxation of the lowest candidates by B3LYP-D4 in C-PCM water, in PySCF (15 atoms): 366 s on 8 vCPUs (Intel Xeon).", "vibrations by B3LYP-D4 in C-PCM water, in PySCF, 3 runs (15 to 17 atoms): 160 to 256 s each on 16 vCPUs (AMD EPYC).", "relaxation of the lowest candidates by B3LYP-D4 in C-PCM water, in PySCF, 6 runs (2 to 17 atoms): 12 to 290 s each on 4 vCPUs (AMD EPYC, Intel Xeon).", "def2-TZVPD single points in PySCF, in four functionals in SMD water, and in ωB97M-V also in C-PCM and a vacuum, 6 runs (2 to 17 atoms): 11 to 336 s each on 4 vCPUs (AMD EPYC).", "search by a learned potential (OrbMol-v2) plus a model of solvation, 3 runs (2 to 9 atoms): 11 to 198 s each on 4 vCPUs (AMD EPYC, Intel Xeon).", "vibrations by B3LYP-D4 in C-PCM water, in PySCF, 3 runs (2 to 9 atoms): 7 to 126 s each on 4 vCPUs (AMD EPYC)."]}